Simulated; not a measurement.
{"formula": "Ti2GeC", "space_group": "P6_3/mmc", "property": "optical response and colour of a metal", "method": {"name": "r²SCAN", "program": "dft", "known_error": "In our tests on 21 metals, its reflectance near 633 nm missed the measured one by 4 percentage points in the median, but by 19 to 28 in copper, TiN and AuAl₂, and in an earlier test by 38 in VN."}, "notes": ["The spectrum is that of independent particles, without local fields or spin–orbit coupling. The free electrons' damping isn't calculated, but taken as 0.1 eV. The transitions between bands are smeared by 0.1 eV, and their lifetimes, which would smooth peaks and dips, are left out.", "A reflectance is a flat surface's at normal incidence, and the colour is that of its mirror reflection in daylight. They and ε are means over polarisations. The film is free-standing and has that mean ε, and the sunlight is AM1.5G. The sphere is far smaller than the wavelength, and a value for a range is a mean over photon energy.", "The lowest plasmon is taken as the first energy at which ε₁ rises through zero with an ε₂ under 2, or under 5 if that zero is sharp. The strongest peak of energy loss can lie far higher. Over 8 eV ε₁ often grazes zero, so the plasmon can be many eV wide, and another zero could have counted. Its energy hasn't been tested against measurement."], "structure": {"cell": {"a": 3.086, "c": 12.896}, "sites": [["Ti", "4f", "1/3", "2/3", 0.5893], ["Ge", "2c", "1/3", "2/3", 0.25], ["C", "2a", 0, 0, 0]], "relaxed_in": "r²SCAN", "starting_structure": "a calculated one from the Materials Project"}, "values": {"unscreened_plasma_energy_of_free_electrons_eV": 4.68, "least_unscreened_plasma_energy_over_polarisations_eV": 4.04, "polarisation_of_plasmon_and_onset": "across c", "lowest_plasmon_eV": 17.7, "interband_onset_eV": null, "reflectance_percent": {"450 nm": 47, "550 nm": 49, "633 nm": 48, "650 nm": 49}, "permittivity_at_633_nm": {"ε1": 4.9, "ε2": 18}, "interband_ε2": {"0.5 eV": 30, "0.75 eV": 26, "1 eV": 25, "1.25 eV": 20, "1.5 eV": 19, "2 eV": 18, "3 eV": 15, "5 eV": 12}, "colour_CIELAB": {"L*": 75, "a*": -1, "b*": 1, "C*": 2}, "sunlight_absorbed_by_an_opaque_piece_percent": 47, "daylight_through_a_10_nm_film_percent": 24, "width_of_hyperbolic_range_eV": 0.0, "absorption_of_a_small_sphere_in_water_um2_per_um3": {"400 to 700 nm": 13, "700 to 1350 nm": 6.1}, "mean_interband_ε2_from_800_to_2500_nm": 24}, "ground_state": {"method": "r²SCAN", "program": "dft", "energy_above_hull_meV_per_atom": 0, "magnetic_order": "none"}, "notes_on_the_results": {"notes": ["The free electrons' plasma energy is 4.68 eV (5.0 across c and 4.0 along c). The plasmon is given for light polarised across c, where the crystal conducts best. That polarisation's ε₁ first rises through zero at 1.26 eV, but with an ε₂ of 23 that is too damped to count as a plasmon. The lowest zero that is sharp, or has little loss, is the plasmon at 17.70 eV.", "For light polarised across c, the ε₂ of the transitions between bands is already over 1 at 0.3 eV, the lowest energy that is looked at, so no onset is given. A clear window, in which it stays under 1 just above the plasmon, is looked for only where the plasmon lies under 5 eV.", "At 633 nm, by axis, ε is 3.6 + 21i across c and 7.6 + 13i along c. Depending on the polarisation, it reflects 52% across c and 41% along c, a contrast of 11 points.", "The absorption of a small sphere of it in water has no strong, clear peak between 0.5 and 5 eV, but rises to 40 μm² per μm³ by 5 eV. The sphere's plasmon needs ε₁ near −3.5 and a small ε₂.", "From 4.28 eV to 5.49 eV, ε₁ is negative for one polarisation and positive for another, and that is the widest of several such stretches. But to count as hyperbolic it has to be larger in size than ε₂ in both, and no such range is 0.05 eV wide. Within that stretch it comes nearest at 5.23 eV, where ε is −4.5 + 12i across c and 6.2 + 16i along c."]}, "run_times": {"this_property": ["r²SCAN single point with independent-particle optics (8 atoms, 784 k-points, 54 empty bands): 5.2 min on 4 vCPUs (AMD EPYC)."]}}